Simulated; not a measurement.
{"formula": "Mo3Al2C", "space_group": "P4_132", "property": "core-level shift in X-ray photoemission", "of": {"line": "Mo 3d", "reference": "molybdenum, in space group 229"}, "method": {"name": "r²SCAN without spin–orbit coupling, with a core electron lifted to the Fermi level on one atom in a supercell of 48 atoms, and the valence electrons relaxed (ΔSCF). Our own script subtracts the reference crystal's result", "program": "VASP 6.6.1", "known_error": "In our tests on 43 lines of metals it missed the measured shifts by 0.3 eV on average, and Pd's and Pt's in intermetallics were about 0.6 too high."}, "notes": ["A positive shift is a higher binding energy than the reference's. The initial-state part is from the level's depth in the ground state, and the screening part is positive where the hole is screened less well than in the reference. Satellites, vibrations and surfaces are left out.", "The level's depth is from the crystal's own cell, and the screening part from two runs of the supercell with the same settings, with the hole and without. There the hole's atom is a species of its own, and the others may have softer PAW files.", "The reference was calculated at its measured structure."], "values": {"binding_energy_from_the_fermi_level_eV": 227.74, "binding_energy_shift_eV": -0.16, "initial_state_part_eV": 0.09, "screening_part_eV": -0.25, "counted_from": "the Fermi level", "reference_counted_from": "the Fermi level"}, "structure": {"cell": {"a": 6.853}, "sites": [["Mo", "12d", 0.125, 0.2015, 0.4515], ["Al", "8c", 0.0668, 0.0668, 0.0668], ["C", "4a", 0.375, 0.375, 0.375]], "relaxed_in": "r²SCAN", "starting_structure": "a calculated one from the Materials Project"}, "ground_state": {"method": "r²SCAN", "program": "our DFT code", "energy_above_hull_meV_per_atom": 61, "magnetic_order": "none"}, "run_times": {"this_property": ["VASP, r²SCAN ground state with its core levels, 2 runs: 26 s (1 atom, 24×24×24 k-mesh) and 4.4 min (24 atoms, 250 k-points) on 16 vCPUs (AMD EPYC).", "VASP, r²SCAN ΔSCF core-level binding energy from a ground state and a core-hole run, 2 runs (4×4×4 k-mesh): 4.3 min (27 atoms) and 19 min (48 atoms) on 16 vCPUs (AMD EPYC).", "Together these used 7.5 vCPU-hours.", "Its runs, timed or not, include those on its reference."]}}